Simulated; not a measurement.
{"formula": "CaIn2S4", "space_group": "Cccm", "property": "point defect", "of": {"defect": "Mg on In's site"}, "method": {"name": "r²SCAN supercell at one k-point, searched from several starting structures in PBEsol, corrected for its size, and set against HSE06's band edges", "program": "VASP 6.6.1, with our DFT code for the band edges and the permittivity, and pydefect 0.10.1 for the correction", "known_error": "Twenty-four acceptors' levels were 0.26 eV from measured ones on average, and mostly too deep, and localised holes were up to 0.8 eV too deep; formation energies were 0.5 eV off for Schottky and Frenkel pairs, nearly all in halides, and a like calculation of neutral oxygen vacancies was 0.8 eV off."}, "notes": ["Charges from +1 to −1 were calculated, in a supercell of 56 atoms whose images lie 12.1 Å apart. There, at one mean-value k-point, away from Γ, VASP relaxed nine defect structures with PBEsol, and then, with r²SCAN, the best at each charge that the defect held. A relaxation stops, often at its first step in the second functional, once it is predicted to gain under 4 meV more in the first or 8 meV in the second, and that gain is counted. One that runs out of steps may have up to 50 meV left. The size correction (after Kumagai and Oba) uses a static permittivity of 10.2 to 14.9 by axis.", "The remaining notes are on the crystal's structure and ground state.", "The gap in r²SCAN is typically 20 to 30% too narrow, by our tests."], "caution": "Some of these results are doubtful; see the notes after them.", "structure": {"cell": {"a": 6.544, "b": 10.208, "c": 10.259}, "sites": [["Ca", "4a", 0, 0, 0.25], ["In", "8l", 0.0036, 0.2813, 0], ["S", "8k", 0.25, 0.25, 0.1818], ["S", "8l", 0.2117, 0.9292, 0]], "relaxed_in": "r²SCAN", "starting_structure": "a calculated one from the Open Quantum Materials Database"}, "values": {"host_band_gap_eV": 3.11, "stable_charges": [0, -1], "further_charges_may_be_stable": true, "transition_levels": [{"charges": "0/-1", "above_valence_band_eV": 0.62, "below_conduction_band_eV": 2.49, "kind": "hole localised at the defect"}], "formation_energy_with_fermi_level_at_valence_band_top_eV": {"0": 1.51, "-1": 2.13}, "formation_energy_with_fermi_level_in_mid_gap_eV": 0.58, "growth_for_these_energies": {"favours_the_defect": "most", "chemical_potentials_from_elements_at_0_K_eV": {"Mg": -3.49, "In": -1.92}, "in_equilibrium_with": ["the phases into which the crystal would decompose, in its place", "elemental S", "solid In₂S₃ from the Materials Project", "solid MgIn₂S₄ from the Materials Project"]}, "unpaired_electrons": {"0": 1, "-1": 0}, "capture_of_a_carrier": {"charge_before": 0, "captures": "electron", "zero_phonon_line_eV": 2.49, "relaxation_energy_eV": 0.81, "mean_phonon_energy_meV": 25, "huang_rhys_factor": 32.4, "classical_barrier_to_nonradiative_capture_eV": 0.87, "emission_peak_if_radiative_eV": 1.68, "emission_width_at_300_K_eV": 0.5}}, "ground_state": {"method": "r²SCAN", "program": "our DFT code", "energy_above_hull_meV_per_atom": 41, "magnetic_order": "none"}, "notes_on_the_results": {"notes": ["Aligned by the mean electrostatic potential, HSE06's valence-band top lies 0.39 eV below r²SCAN's, and its conduction-band bottom 0.09 eV above r²SCAN's, whose gap is 2.63 eV with the supercell's settings. Unless it is said below, a deep level stays put while those edges move, so its depth changes by that edge's shift.", "At the level (0/−1) the hole is localised on a pair of S that were 3.69 Å apart. Its energy is taken from the orbital that it empties, in the distorted cell with that orbital filled, since r²SCAN would spread it out, and moves with the valence-band top from r²SCAN to HSE06. It isn't known whether the defect can turn positive, since no starting structure put a second hole into the first one's distortion.", "At a charge of −1, it has 4 S at 2.41 to 2.54 Å, where In had 4 S at 2.43 to 2.57 Å. At a charge of 0 the defect has the localised hole. It is shared by two S, which close from 3.69 to 3.30 Å and hold 40% of its orbital each.", "These energies put the crystal 41 meV per atom above its competing phases of other formulas, so it is taken as level with them, which narrows the chemical potentials' range or fixes them.", "At a charge of 0 the defect can capture an electron from the conduction-band bottom, which frees 2.49 eV. The atoms then move, by 4.3 amu^½ Å in mass-weighted distance, and give 0.81 eV to phonons, so the emission peaks at 1.68 eV. Of that relaxation, 0.19 eV is the correction for the cell's size, mostly for the ions' polarisation beyond it. The motion and its forces are only those within the cell. By the forces that set off that motion, the phonons' mean energy is 25 meV, and so the Huang–Rhys factor is 32. That makes the band 0.33 eV wide at half its height in the cold, and 0.50 eV at 300 K. The two states' parabolas cross 0.87 eV up, which is the classical barrier to capture without light. Any error in HSE06's gap passes into these energies. Stiff modes rule the phonons' mean energy, so the Huang–Rhys factor is a lower bound. In our tests in GaN, this method's emission peaks were 0.15 to 0.9 eV too low.", "These further numbers aren't settled. A state at a charge of +1 isn't counted, since this method can't put a further, loosely held hole on the same footing as the trapped first one. If it is counted, then by r²SCAN's own states, at +1, 0 and −1, without the trapped one, (+1/−1) lies 0.41 eV above the valence-band top.", "With the Fermi level less than 0.98 eV below the conduction-band bottom its energy is below zero, so it would form until it had pushed the Fermi level back.", "Only the nearest neighbours are listed, so longer bonds may be left out. HSE06 often makes so wide a gap too narrow, by a few tenths of an eV or, in the widest, by over 2 eV, so levels may lie further from one edge or both than is given, and one just inside the true gap may be missed. The edges' error also passes into the formation energies of charged states, and of those with a shallow or localised carrier."]}, "run_times": {"this_property": ["Our DFT code, r²SCAN single point (14 atoms, 32 k-points): 16 s on 4 vCPUs (Intel Xeon).", "Our DFT code, HSE06 single point with band energies (14 atoms, 32 k-points, bands at 4 k-points): 4.3 min on 16 vCPUs (Intel Xeon).", "Our DFT code, r²SCAN single point with band energies (14 atoms, 75 k-points, bands at 4 k-points): 28 s on 4 vCPUs (Intel Xeon).", "Our DFT code, r²SCAN DFPT Γ-point phonons, permittivity and Born charges with their ground state (14 atoms, 48 k-points, further k-points of its own for the field's response): 32 s on 16 vCPUs (AMD EPYC).", "pydefect, finite-size charge corrections, 16 runs: 2 to 4 s each on 4 vCPUs, summing to 42 s.", "Its runs, timed or not, include those on the perfect crystal, and any on an element, but not those behind its hull of competing phases."]}}